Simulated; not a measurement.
{"formula": "BaRuF6", "space_group": "R-3m", "property": "dielectric response", "method": {"name": "r²SCAN finite displacements for the vibrations and the Born charges, by forces and Berry phases, and HSE06 perturbation theory for the electronic permittivity, at 0 K, in its magnetic order and averaged over that order's domains", "program": "dft", "known_error": "In our tests of this method on magnetic insulators in which HSE06 gave a value, most of them with a U, the electronic permittivity was typically 5% from the measured one (12 crystals, whose mean errors reached 10%), and the static one typically 7% (15, many measured at room temperature, whose mean errors reached 21%), but no tested crystal had a moment on a 4d or 5d metal."}, "notes": ["Perturbation theory here doesn't take r²SCAN with spin, so the electronic permittivity is HSE06's, on the same structure.", "The indices and the reflectance, at normal incidence, hold well below the gap and above the vibrations, and the polarisability is by Clausius and Mossotti's relation. A single permittivity is a mean over directions, and the single index and the reflectance follow from the mean electronic permittivity. The principal indices are listed lowest first, and the birefringence is their spread.", "Tensors have x along a and y in the plane of a and b, and a Born tensor is that of the atom at its site's listed position, with a row for each direction of the field.", "The listed frequencies are harmonic, at Γ and transverse, with each degenerate set given once, and a negative one is imaginary. Stability away from Γ wasn't calculated.", "The remaining notes are on the crystal's structure and ground state.", "r²SCAN can choose the wrong magnetic order, or give one to a crystal that really has none."], "caution": "Some of these results are doubtful; see the notes after them.", "structure": {"cell": {"a": 7.496, "c": 7.205}, "sites": [["Ba", "3a", 0, 0, 0], ["Ru", "3b", 0, 0, 0.5], ["F", "18h", 0.1183, 0.8817, 0.6607]], "relaxed_in": "r²SCAN", "starting_structure": "a calculated one, made by putting other elements into a structure from the Materials Project or the Crystallography Open Database and relaxing it with the learned potential PET-OMat"}, "values": {"static_permittivity": null, "electronic_permittivity": 2.57, "ionic_permittivity": null, "refractive_index": 1.6, "principal_refractive_indices": [1.586, 1.586, 1.634], "birefringence": 0.048, "reflectance_below_the_gap": 0.054, "electronic_polarisability_Å3_per_formula_unit": 9.57, "static_permittivity_tensor": null, "electronic_permittivity_tensor": [[2.51, 0, 0], [0, 2.51, 0], [0, 0, 2.67]], "born_charges_e": [{"site": "Ba", "mean": 2.91, "tensor": [[2.88, 0, 0], [0, 2.88, 0], [0, 0, 2.96]]}, {"site": "Ru", "mean": 3.8, "tensor": [[3.59, 0, 0], [0, 3.59, 0], [0, 0, 4.21]]}, {"site": "F", "mean": -1.12, "tensor": [[-1.35, 0.47, -0.54], [0.47, -0.8, 0.31], [-0.55, 0.32, -1.19]]}], "infrared_active_frequencies_cm-1": [98, 113, 236, 245, 290, 548, 561], "permittivity_that_each_adds": null, "other_optical_frequencies_cm-1": [-43, 129, 217, 232, 236, 440, 612], "highest_polar_longitudinal_frequency_cm-1": 646}, "ground_state": {"method": "r²SCAN", "program": "dft", "energy_above_hull_meV_per_atom": 0, "magnetic_order": "antiferromagnetic"}, "notes_on_the_results": {"notes": ["The static permittivity is too unsure to count as a result. A vibration at Γ is imaginary, at 43i cm⁻¹, so in r²SCAN the crystal would distort, unless zero-point motion or heat holds it. The ions' response holds only at a minimum. Moving the atoms along the vibration at 43i cm⁻¹ would lower the space group to R-3. As calculated, the static permittivity would be 7.96 in the plane of a and b and 8.35 along c, with a mean of 8.09.", "The lowest optical vibration's kinetic energy is 100% F, and the highest one's 100% F.", "Where the gap without exact exchange is narrow or closed, as it is here, HSE06's electronic permittivity can be far off.", "The structure's symmetry forbids piezoelectricity.", "For comparison, the crystal was relaxed again and calculated wholly in PBEsol, with a U of 3.5 eV on Ru. Its volume there is 1.2% smaller. Its gap on the k-mesh is then 1.74 eV. That gives a mean electronic permittivity of 2.83 and a static one of 9.58, with the lowest vibration at 28i cm⁻¹. That relaxation, and any run in PBEsol with phonons or Berry phases, count in this record's times, but not in its values.", "The remaining notes are on the crystal's structure and ground state.", "In its magnetic order, a distortion strains the crystal by up to 1.6% and shifts atoms by up to 0.01 Å, which is averaged out in the structure that is given.", "Without a U, the gap in r²SCAN of a compound with moments on an open d shell can be several times too narrow.", "The ground state leaves out spin–orbit coupling, which is strong on Ru, and can change or remove the moments, and with them the order and any gap."]}, "run_times": {"this_property": ["r²SCAN finite-difference Γ-point phonons with their ground state (16 atoms, 168 k-points, spin-polarised): 22 min on 16 vCPUs (Intel Xeon).", "r²SCAN single point with Berry-phase polarisation, 15 runs (16 atoms, 240 k-points, spin-polarised): 30 s to 2.0 min each on 16 vCPUs, summing to 20 min.", "HSE06 single point (16 atoms, 36 k-points, spin-polarised): 28 s on 16 vCPUs (AMD EPYC).", "HSE06 DFPT permittivity and Born charges with their ground state (16 atoms, 36 k-points, further k-points of its own for the field's response, spin-polarised): 5.2 min on 32 vCPUs (Intel Xeon).", "PBEsol+U single point, 4 runs (16 atoms, spin-polarised): from 4 s (24 k-points, light settings) to 14 s (40 k-points) on 4 vCPUs (AMD EPYC), summing to 35 s.", "PBEsol+U single point (16 atoms, 168 k-points, spin-polarised): 16 s on 16 vCPUs (AMD EPYC).", "PBEsol+U search for the lowest filling of the orbitals, 2 runs (16 atoms, 12 k-points, spin-polarised, light settings): 7 to 34 s each on 4 vCPUs (AMD EPYC).", "PBEsol+U relaxation (16 atoms, 40 k-points, spin-polarised, 7 steps): 15 s on 16 vCPUs (AMD EPYC).", "PBEsol+U single point with band energies, 3 runs (16 atoms, 168 k-points, spin-polarised): from 14 s (bands at 37 k-points) to 27 s (bands at 101 k-points) on 16 vCPUs (AMD EPYC), summing to 57 s.", "PBEsol+U DFPT Γ-point phonons, permittivity and Born charges with their ground state (16 atoms, 60 k-points, further k-points of its own for the field's response, spin-polarised): 3.2 min on 16 vCPUs (Intel Xeon).", "Together these used 15 vCPU-hours."]}}